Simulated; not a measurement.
{"formula": "SrAg2In", "space_group": "Pnma", "property": "optical response and colour of a metal", "method": {"name": "r²SCAN", "program": "dft", "known_error": "In our tests on 21 metals, its reflectance near 633 nm missed the measured one by 4 percentage points in the median, but by 19 to 28 in copper, TiN and AuAl₂, and in an earlier test by 38 in VN."}, "notes": ["The spectrum is that of independent particles, without local fields or spin–orbit coupling. The free electrons' damping isn't calculated, but taken as 0.1 eV. The transitions between bands are smeared by 0.1 eV, and their lifetimes, which would smooth peaks and dips, are left out.", "A reflectance is a flat surface's at normal incidence, and the colour is that of its mirror reflection in daylight. They and ε are means over polarisations. The film is free-standing and has that mean ε, and the sunlight is AM1.5G. The sphere is far smaller than the wavelength, and a value for a range is a mean over photon energy. The dip is the lowest clear local minimum from 390 to 750 nm, and its place is only rough.", "r²SCAN puts the filled d bands of Ag too high, so any transitions from them begin too low, in a true metal by some tenths of an eV.", "The lowest plasmon is taken as the first energy at which ε₁ rises through zero with an ε₂ under 2, or under 5 if that zero is sharp. The strongest peak of energy loss can lie far higher. Over 8 eV ε₁ often grazes zero, so the plasmon can be many eV wide, and another zero could have counted. Its energy hasn't been tested against measurement."], "structure": {"cell": {"a": 8.135, "b": 7.437, "c": 6.692}, "sites": [["Sr", "4c", 0.0221, 0.25, 0.156], ["Ag", "8d", 0.1723, 0.0571, 0.5704], ["In", "4c", 0.3667, 0.25, 0.8376]], "relaxed_in": "r²SCAN", "starting_structure": "a calculated one from the Alexandria database"}, "values": {"unscreened_plasma_energy_of_free_electrons_eV": 2.9, "least_unscreened_plasma_energy_over_polarisations_eV": 2.18, "polarisation_of_plasmon_and_onset": "along b", "lowest_plasmon_eV": 8.9, "interband_onset_eV": null, "reflectance_percent": {"450 nm": 64, "550 nm": 64, "633 nm": 62, "650 nm": 62}, "permittivity_at_633_nm": {"ε1": -7.3, "ε2": 20}, "dip_in_reflectance": {"wavelength_nm": 620, "reflectance_percent": 62}, "interband_ε2": {"0.5 eV": 43, "0.75 eV": 37, "1 eV": 53, "1.25 eV": 37, "1.5 eV": 29, "2 eV": 19, "3 eV": 7.1, "5 eV": 3.6}, "plasmonic_quality_−ε1/ε2_at_633_nm": 0.37, "colour_CIELAB": {"L*": 84, "a*": -2, "b*": 0, "C*": 2}, "sunlight_absorbed_by_an_opaque_piece_percent": 36, "daylight_through_a_10_nm_film_percent": 24, "width_of_hyperbolic_range_eV": 0.0, "absorption_of_a_small_sphere_in_water_um2_per_um3": {"400 to 700 nm": 20, "700 to 1350 nm": 4.4}, "mean_interband_ε2_from_800_to_2500_nm": 39}, "ground_state": {"method": "r²SCAN", "program": "dft", "energy_above_hull_meV_per_atom": 41, "magnetic_order": "none"}, "notes_on_the_results": {"notes": ["The free electrons' plasma energy is 2.90 eV (2.2 along a, 3.5 along b and 2.8 along c). The plasmon is given for light polarised along b, where the crystal conducts best. That polarisation's ε₁ first rises through zero at 0.66 eV, but with an ε₂ of 38 that is too damped to count as a plasmon. The lowest zero that is sharp, or has little loss, is the plasmon at 8.90 eV.", "Up to 8 eV, the mean ε₂ of the transitions between bands has local peaks of 53 at 1.0 eV and 3.6 at 5.6 eV. For light polarised along b, the ε₂ of the transitions between bands is already over 1 at 0.3 eV, the lowest energy that is looked at, so no onset is given. A clear window, in which it stays under 1 just above the plasmon, is looked for only where the plasmon lies under 5 eV.", "At 633 nm, by axis, ε is −6.4 + 26i along a, −12 + 17i along b and −3.6 + 17i along c. Depending on the polarisation, it reflects 62% along a, 68% along b and 55% along c, a contrast of 12 points by the unrounded values.", "Between 0.5 and 5 eV, a small sphere of it in water absorbs with its most prominent peak at 4.05 eV, where its cross-section for each volume is 127 μm² per μm³ and ε is −3.0 + 2.5i for the polarisation that absorbs most. The sphere's plasmon needs ε₁ near −3.5 and a small ε₂.", "From 0.39 eV to 0.66 eV, ε₁ is negative for one polarisation and positive for another. But to count as hyperbolic it has to be larger in size than ε₂ in both, and no such range is 0.05 eV wide. Within that stretch it comes nearest at 0.55 eV, where ε is 15 + 45i along a, −16 + 49i along b and −7.4 + 39i along c."]}, "run_times": {"this_property": ["r²SCAN single point with independent-particle optics (16 atoms, 160 k-points, 80-point k-mesh for the optics, 256 bands, k·p interpolation between the k-points): 76 s on 16 vCPUs (AMD EPYC)."]}}